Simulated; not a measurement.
{"step": "Ti(CH3)Cp2* → TiCp2* + CH3*", "abbreviations": {"Cp": "cyclopentadienyl, C5H5"}, "face": "C54-TiSi₂(111)", "about": "Part of a network of reactions for the thermal atomic layer deposition of TiSi2 on itself. The slab was cut from the crystal at rev-vdW-DF2's lattice (a = 4.805, b = 8.267, c = 8.541 Å), and is 6.9 Å thick, with its lowest 42% of atoms held and Si outermost. In rev-vdW-DF2 it had the lowest surface energy of 26 endings of 9 low-index faces that aren't polar, each in its smallest cell, at chemical potentials midway between those of the film's equilibria with its two neighbouring solids. In rev-vdW-DF2's tests of this slab with Cl, CO and an adatom, a finer k-mesh than the energies' moved an energy of adsorption by up to 0.01 eV (1.1%), a wider cell (where the site was the same) by 0.006 eV (0.5%), and more held layers by 0.04 eV (3.5%), where the percentages are of those energies' mean size. The film is taken to be this form of the crystal, though it may grow in another, or be amorphous.", "method": "Plane-wave PAW DFT in our DFT code. rev-vdW-DF2 made the structures and vibrations, from starts that learned potentials proposed, and r²SCAN+rVV10, optB88-vdW and RPBE are single points on those structures. optB88-vdW is close kin to rev-vdW-DF2, so their agreement shows little, and RPBE has no dispersion, so it binds large fragments too weakly. A star marks what is adsorbed. Each fragment is alone in its cell on a clean face, where a film that grows is crowded and rough. Energies are electronic, with no zero-point energy unless they say so. The slab is Ti32Si64, with its lowest 40 atoms held, in a cell of 1.82 nm² by 25 Å, with a dipole correction. Its k-mesh is 2×2 shifted for structures and 2×2 shifted for energies, which are extrapolated from a Gaussian smearing of 0.2 eV. Each energy had a search for lower electronic states. rev-vdW-DF2's also tested for a magnet, and the other methods have spin only where it found one. Wavenumbers are with the slab held still, so by the reduced mass the stretch of a bond to one of its atoms is too low, by up to about half where that atom is much the lighter. Reactants and products are each at their lowest found, and apart, from runs that aren't among those timed here. Atoms count as bonded within 1.22 times the sum of their covalent radii plus 0.1 Å, and hollows of different stacking aren't told apart.", "search": "The learned potential PET-MAD began 18 scans and 40 guesses with the bonds half made, and refined the lowest, which it also tried at 24 other places. Another learned potential climbed from 32 copies of the lowest tops. A second search began from a low pose of Ti(CH3)Cp2* that DFT had relaxed, and DFT also tried pulling that apart. DFT tried 3 of the lowest paths, and a lower one may exist. Moves between sites and conformers are taken to be faster than the step. One calculator jumped between all these structures, which is the likely cause of any warning on its trajectory's energy.", "known_errors": ["Against 15 barriers of small molecules on Ru, Rh, Ir and NiAl, derived from measurements (three are those of functionals that match molecular beams, one of them RPBE), the mean absolute error was 0.41 eV (46% of the mean size) in rev-vdW-DF2, 0.50 (55%) in r²SCAN+rVV10, 0.35 (39%) in optB88-vdW and 0.16 (18%) in RPBE. On average rev-vdW-DF2 put the 7 from the gas 0.56 eV (77%) too low, the 5 splittings on the surface 0.29 eV (31%) too low and the 3 recombinations 0.28 eV (22%) too high. In rev-vdW-DF2, 29 differences between them of over 0.2 eV (0.87 on average) were 58% off, and 86% had the right sign. So rev-vdW-DF2 missed our pass mark (0.2 eV and 25%, with differences under 50% off and 85% right in sign). RPBE met it. Trends between faces are barely tested. No measured case had a halogen, a precursor or a large ligand, or was on Mo or a silicide.", "In all 26 whole reactions that were checked against tabulated enthalpies (of metal halides, carbonyls and RuO₄), all four methods put the way from the gaseous precursor to the film too far uphill, by a mean 1.6 to 1.9 eV a molecule (47% to 57% of the mean size). Their spread doesn't show this error, and how it's shared among the steps is unknown.", "A random 162 steps were searched again on PET-MAD alone, about three times as hard and from another seed. In rev-vdW-DF2 its top was over 0.1 eV lower (about 14% of a typical barrier) in 24, and that much higher in 11. Only 10 of the lower ones were converged saddles that lead to the products, and those were at most 0.5 eV lower.", "As a test of the program alone, VASP made r²SCAN+rVV10 single points on the same structures for 1099 steps of smaller fragments without spin. Its barriers differed from our DFT code's by a mean 0.004 eV (0.6% of their mean size), and by at most 0.03."], "outcome": "On the lowest proposed path DFT found no saddle, and its start relaxed straight to the products. The top is no stationary point: DFT relaxed it with its reacting coordinates held where PET-MAD's path was highest, and with springs on any other bond within the adsorbate that was about to part.", "top_above_the_reactants_eV": {"rev-vdW-DF2": 0.35, "r²SCAN+rVV10": 0.26, "optB88-vdW": 0.33, "RPBE": 0.36, "range": "0.10 eV, 31% of their mean size (0.09 eV without RPBE)"}, "reaction_energy_eV": {"rev-vdW-DF2": -0.18, "r²SCAN+rVV10": -0.33, "optB88-vdW": -0.1, "RPBE": -0.3, "range": "0.23 eV, 101% of their mean size (0.23 eV without RPBE)", "signs": "agree"}, "rates": {"about": "By transition-state theory, at kT/h over the highest in free energy of the top and the two sides, with no tunnelling, diffusion or count of equivalent paths. Where two fragments meet, a constant is per site, and is to be multiplied by both coverages. The adsorbate's atoms vibrate harmonically on a rigid slab, with imaginary modes and those under 50 cm⁻¹ raised to that, which understates the entropy of what is loosely bound.", "°C": [200, 300, 400], "forward": {"rev-vdW-DF2_zero_point_change_to_the_top_eV": 0.0, "rev-vdW-DF2_prefactor_over_the_top_at_300_°C_per_s": "9.0e+11", "log10_rate_constant_per_s": {"rev-vdW-DF2": [8.2, 8.8, 9.3], "r²SCAN+rVV10": [9.2, 9.7, 10.0], "optB88-vdW": [8.5, 9.1, 9.5], "RPBE": [8.2, 8.8, 9.3], "range": [1.0, 0.9, 0.7], "range_without_RPBE": [1.0, 0.9, 0.7]}}, "backward": {"rev-vdW-DF2_zero_point_change_to_the_top_eV": 0.02, "rev-vdW-DF2_prefactor_over_the_top_at_300_°C_per_s": "4.7e+11", "log10_rate_constant_per_s": {"rev-vdW-DF2": [5.8, 6.8, 7.5], "r²SCAN+rVV10": [5.1, 6.3, 7.1], "optB88-vdW": [6.9, 7.7, 8.3], "RPBE": [4.5, 5.7, 6.6], "range": [2.4, 2.0, 1.7], "range_without_RPBE": [1.8, 1.4, 1.2]}}}, "in_rev-vdW-DF2": {"apart": {"Ti(CH3)Cp2*": "Ti to 1 Si", "TiCp2*": "Ti to 1 Si", "CH3*": "C to 1 Si"}, "along_the_path": {"top": {"eV_against_the_top_on_the_structures_mesh": 0.0, "parting_Ti1–C2_Å": 2.71, "bonded": "Ti to 1 Si; C to 1 Si"}, "after": {"eV_against_the_top_on_the_structures_mesh": -0.36, "parting_Ti1–C2_Å": 5.19, "bonded": "Ti to 1 Si; C to 1 Si"}}, "at_the_top": {"bonds_to_the_slab_Å": {"Ti1–Si(s)": [2.85], "C2–Si(s)": [1.95]}, "own_bonds_Å": {"Ti1–C6": 2.38, "Ti1–C8": 2.36, "C6–C8": 1.43, "Ti1–C10": 2.35, "C8–C10": 1.41, "Ti1–C12": 2.35, "C10–C12": 1.43, "Ti1–C14": 2.38, "C6–C14": 1.41, "C12–C14": 1.42, "Ti1–C16": 2.33, "Ti1–C18": 2.35, "C16–C18": 1.43, "Ti1–C20": 2.4, "C18–C20": 1.42, "Ti1–C22": 2.4, "C20–C22": 1.41, "Ti1–C24": 2.36, "C16–C24": 1.42, "C22–C24": 1.43}, "bader_charge_e": -0.14, "bader_charges_e": {"Ti1": 1.47, "C2": -0.66, "C6": -0.13, "C8": -0.13, "C10": -0.15, "C12": -0.18, "C14": -0.15, "C16": -0.15, "C18": -0.17, "C20": -0.13, "C22": -0.14, "C24": -0.13}, "work_function_eV": {"clean": 4.68, "with_it": 3.75}, "moment_of_the_cell_μB": 0.85, "largest_move_of_a_slab_atom_Å": 0.62, "wavenumbers_cm-1": "45 51 60 73 76 85 106 143 152 193 196 231 262 264 291 343 366 412 499 586 593 594 600 693 787 789 795 799 801 803 819 825 827 828 832 883 886 893 899 998 1002 1014 1015 1051 1053 1057 1061 1103 1123 1126 1245 1250 1354 1357 1364 1370 1381 1415 1418 1427 1431 1435 2872 2979 3015 3074 3080 3116 3128 3129 3132 3142 3146 3155 3162", "structure_Å": "Ti1 0.00 0.00 2.91; C2 1.24 2.14 1.81; H3 0.14 2.09 1.76; H4 1.51 2.97 2.48; H5 1.70 1.22 2.19; C6 1.19 -1.16 4.62; H7 1.07 -0.92 5.67; C8 0.43 -2.11 3.88; H9 -0.38 -2.72 4.27; C10 0.91 -2.13 2.55; H11 0.55 -2.77 1.75; C12 1.97 -1.19 2.46; H13 2.57 -0.97 1.57; C14 2.15 -0.59 3.74; H15 2.90 0.16 4.00; C16 -2.33 -0.04 3.08; H17 -2.89 -0.75 2.47; C18 -1.95 1.28 2.69; H19 -2.18 1.75 1.74; C20 -1.24 1.87 3.77; H21 -0.81 2.87 3.77; C22 -1.14 0.92 4.80; H23 -0.65 1.08 5.76; C24 -1.82 -0.25 4.38; H25 -1.95 -1.16 4.98; Si(s) -0.64 -0.68 0.22; Si(s) 1.71 2.31 -0.08"}}, "notes": ["Whatever has over nine atoms other than H is in a wider cell than the rest. Each energy is taken against its own cell's clean slab."], "run_times": ["a search for a fragment's poses with the learned potential PET-MAD (121 atoms): 1,305 s on 16 vCPUs (Intel Xeon).", "a search for a step's saddles with the learned potential PET-MAD, 2 runs (121 atoms): 998 to 1,589 s each on 16 vCPUs (AMD EPYC).", "rev-vdW-DF2 search for a saddle and its ends in our DFT code, with the learned potential PET-MAD choosing the steps, 4 runs (121 atoms): 2,087 to 3,943 s each on 16 vCPUs (AMD EPYC, Intel Xeon).", "rev-vdW-DF2 relaxation of a slab in our DFT code (96 atoms): 48 s on 16 vCPUs (AMD EPYC).", "rev-vdW-DF2 single point on a slab in our DFT code, with a search for lower electronic states, 3 runs (96 to 121 atoms): 31 to 731 s each on 16 vCPUs (AMD EPYC, Intel Xeon).", "r²SCAN+rVV10 single point on a slab in our DFT code, with a search for lower electronic states, 2 runs (96 to 121 atoms): 117 to 240 s each on 16 vCPUs (AMD EPYC).", "optB88-vdW single point on a slab in our DFT code, with a search for lower electronic states, 2 runs (96 to 121 atoms): 30 to 283 s each on 16 vCPUs (AMD EPYC, Intel Xeon).", "RPBE single point on a slab in our DFT code, with a search for lower electronic states, 2 runs (96 to 121 atoms): 22 to 144 s each on 16 vCPUs (AMD EPYC, Intel Xeon).", "searches for saddles and their ends with a learned potential, and not DFT (121 atoms): 25 s on one shared H100.", "rev-vdW-DF2 force constants of an adsorbate by finite differences in our DFT code, 5 runs (121 atoms): 922 to 1,566 s each on 16 vCPUs (AMD EPYC, Intel Xeon)."]}